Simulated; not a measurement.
{"formula": "Zr3P", "space_group": "Pnma", "property": "Bader charges", "method": {"name": "r²SCAN, with Bader's analysis of the density", "program": "our DFT code", "known_error": "In our tests on over 100 crystals, our DFT code's and VASP's mean charges of an element differed by 0.01 e in the median, and by about 0.3 e at most, in perchlorates, where our DFT code's match a calculation with all the electrons."}, "notes": ["Sites are numbered by element in the order of the structure's list, and are given only where an element's atoms differ by 0.05 e or more.", "A Bader charge is not an oxidation state: in a salt it's usually smaller, and in an alloy it also counts how the atoms share the space.", "Our own script averages the atoms' charges, and gives any maximum of the density on a bond between two like atoms of a non-metal or metalloid to those atoms.", "Electrons between the atoms, as in an electride, count as an atom's unless the density has a maximum there."], "structure": {"cell": {"a": 6.858, "b": 8.368, "c": 5.556}, "sites": [["Zr", "4c", 0.0247, 0.25, 0.1205], ["Zr", "8d", 0.1885, 0.0444, 0.6342], ["P", "4c", 0.3894, 0.25, 0.9119]], "relaxed_in": "r²SCAN", "starting_structure": "a calculated one from the Alexandria database"}, "values": {"mean_charges_e": {"Zr": 0.7, "P": -2.1}, "charges_of_unlike_sites_e": {"Zr1": 0.82, "Zr2": 0.64}, "mean_basin_volumes_Å3": {"Zr": 19.0, "P": 22.8}}, "ground_state": {"method": "r²SCAN", "program": "our DFT code", "energy_above_hull_meV_per_atom": 19, "magnetic_order": "none"}, "notes_on_the_results": {"notes": ["The remaining notes are on the crystal's structure and ground state.", "The crystal lies 19 meV per atom above another structure of this formula, one from the Materials Project in space group P4_2/n."]}, "run_times": {"this_property": ["Our DFT code, r²SCAN single point with Bader charges (16 atoms, 300 k-points): 30 s on 16 vCPUs (Intel Xeon)."]}}